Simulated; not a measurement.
{"formula": "Ba2MgWO6", "space_group": "Fm-3m", "property": "the optical frequencies, with the atoms that move in each", "method": {"name": "lattice dynamics at Γ, starting from the crystal as relaxed in vdW-DF3-opt2", "program": "VASP 6.6.1", "run_in": "vdW-DF3-opt2", "as_run": ["VASP calculated the vibrations at Γ from displacements in vdW-DF3-opt2, for the relaxed crystal."], "in_general": "The harmonic frequencies at the zone centre of the primitive cell are calculated in the ground state's own method and magnetic order, for a metal or an insulator. They leave out the longitudinal shift, anharmonicity and the rest of the zone, so they can't show that a crystal is stable. Against 15 or more crystals' measurements, r²SCAN's and HSE06's highest frequency was typically 2 or 3% off, more if soft. Our DFT code gives the force constants, or VASP the forces on displaced atoms, from which our own scripts take them. The scripts impose the crystal's symmetry and the acoustic sum rule, and find the modes."}, "notes": ["VASP calculated the vibrations at Γ from displacements in vdW-DF3-opt2, for the relaxed crystal."], "values": {"lowest_optical_vibration_at_Γ_in_cm⁻¹": 120, "highest_vibration_at_Γ_without_the_longitudinal_shift_in_cm⁻¹": 798}, "structure": {"cell": {"a": 8.104}, "sites": [["Ba", "8c", 0.25, 0.25, 0.25], ["Mg", "4a", 0, 0, 0], ["W", "4b", 0.5, 0.5, 0.5], ["O", "24e", 0.2609, 0, 0]], "relaxed_in": "vdW-DF3-opt2", "starting_structure": "a measured one from the Crystallography Open Database"}, "notes_on_the_results": {"notes": ["Optical vibrations at Γ in cm⁻¹, each with the element that has the largest share of its kinetic energy: 120 (×3, 100% Ba), 130 (×3, 100% O), 134 (×3, 52% Ba), 261 (×3, 100% O), 289 (×3, 56% O), 325 (×3, 64% Mg), 425 (×3, 100% O), 560 (×2, 100% O), 594 (×3, 96% O), 798 (100% O). In a polar crystal these are the transverse frequencies.", "Each element's frequency in cm⁻¹, if one of its atoms moved in every primitive cell, all in step, with the other atoms held, as a root mean square over sites and directions: Ba 110, Mg 306, W 230 and O 426. The root mean square of all the frequencies at Γ, with the three acoustic ones as zero, is 355 cm⁻¹."]}, "run_times": {"this_calculation": ["VASP, vdW-DF3-opt2 forces in one displaced cell for Γ phonons, 10 runs (10 atoms, 5×5×5 k-mesh): 78 s to 3.0 min each on 16 vCPUs, summing to 20 min."]}}